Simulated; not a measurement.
{"formula": "LuAu3", "space_group": "Pmmn", "property": "relaxed structure and formation energy", "method": {"name": "r²SCAN", "program": "dft", "known_error": "On alloys and other crystals with few anions or none in our tests, it missed measured formation enthalpies by 0.05 eV per atom and volumes by 1.5% on average. Its competing phases and elements may have used one too. Put on one zero, their energies agreed within 0.13 meV per atom in nine of ten, but about one magnetic run in fifty ended in another state."}, "notes": ["A learned potential took the relaxation's first steps, and DFT finished it. No distortion of lower symmetry was looked for, except any that an order of spins or orbitals brings, so the crystal may be unstable against one.", "The values with spin–orbit coupling rest on a further run, with no atom moved. All the others leave it out.", "The hull is built from a list of measured and predicted phases of these elements, in the same method. Most of those were relaxed by a learned potential and then loosely by DFT, which in a few left the potential's cell as it was.", "In our tests the cohesive energies of 22 transition metals missed by 0.4 eV per atom on average, and a compound carries its elements' errors in proportion.", "The states at the Fermi level are averaged over about 0.1 eV.", "A label such as Au1 counts that element's sites, in the structure's order.", "The formation energy is relative to hcp Lu (ferromagnetic in r²SCAN, unlike the real metal; the moments lower it by about 25 meV per atom) and fcc Au."], "caution": "Some of these results are doubtful; see the notes after them.", "structure": {"origin_choice": 2, "cell": {"a": 4.955, "b": 6.046, "c": 5.081}, "sites": [["Lu", "2a", 0.25, 0.25, 0.1554], ["Au", "2b", 0.25, 0.75, 0.1626], ["Au", "4e", 0.25, 0.505, 0.6612]], "relaxed_in": "r²SCAN", "before_relaxation": {"source": "a calculated one from the Materials Project", "space_group": "Pmmn", "origin_choice": 2, "cell": {"a": 4.932, "b": 6.035, "c": 5.084}, "sites": [["Lu", "2a", 0.25, 0.25, 0.1549], ["Au", "2b", 0.25, 0.75, 0.1627], ["Au", "4e", 0.25, 0.5042, 0.6616]]}}, "values": {"formation_energy_eV_per_atom": -0.738, "energy_above_hull_meV_per_atom": 0, "cohesive_energy_eV_per_atom": 4.39, "band_gap_eV": 0.0, "states_at_fermi_level_per_eV_per_atom": 0.33, "unenhanced_sommerfeld_coefficient_mJ_per_K2_per_mol_of_atoms": 0.77, "density_g_per_cm3": 16.71, "volume_Å3_per_atom": 19.03, "magnetic_order": "none", "formation_energy_with_spin_orbit_eV_per_atom": -0.746, "band_gap_with_spin_orbit_eV": 0.0, "states_at_fermi_level_with_spin_orbit_per_eV_per_atom": 0.34, "dimensions_of_bonding": 3, "is_polar": false, "nearest_neighbours_Å": {"Au–Au": 2.93, "Lu–Au": 2.95}, "neighbours": {"Lu": "12 Au at 2.95 to 3.03 Å [anticuboctahedron]", "Au1": "8 Au (2 at 2.93, 2 at 2.95 and 4 at 3.05 Å) and 4 Lu (2 at 2.96 and 2 at 3.02 Å) [anticuboctahedron]", "Au2": "8 Au at 2.93 to 3.08 Å and 4 Lu (1 at 2.95, 1 at 3.00 and 2 at 3.03 Å) [anticuboctahedron]"}, "lowest_mixture_of_other_formulas": [{"formula": "LuAu4", "space_group": "I4/m", "share_of_atoms": 0.625, "formation_energy_eV_per_atom": -0.618, "structure_is_from": "the Materials Project"}, {"formula": "LuAu2", "space_group": "I4/mmm", "share_of_atoms": 0.375, "formation_energy_eV_per_atom": -0.918, "structure_is_from": "the Materials Project"}], "energy_above_that_mixture_meV_per_atom": -8}, "notes_on_the_results": {"notes": ["Learned potentials relaxed some other structures of this formula and put them higher, and DFT didn't calculate them, so one may still be lower. The nearest are in space groups P6_3/mmc and Fm-3m, and are estimated to lie about 45 and 60 meV per atom higher.", "The relaxed crystal is itself among the listed phases, one from the Materials Project, and the Materials Project or the COD lists a sample in its space group.", "No lower state came from starting with parallel spins."]}, "run_times": {"relaxation_and_ground_state": ["r²SCAN single point, 5 runs (8 atoms): from 14 s (200 k-points, light settings) to 20 s (588 k-points) on 4 vCPUs (AMD EPYC), summing to 85 s.", "r²SCAN relaxation, 2 runs (8 atoms): 11 s (240 k-points, 5 steps) and 14 s (588 k-points, 4 steps) on 16 vCPUs (AMD EPYC).", "r²SCAN single point with band energies (8 atoms, 300 k-points, bands at 270 k-points): 12 s on 16 vCPUs (AMD EPYC).", "r²SCAN single point with density of states (8 atoms, 128 k-points, 1,024-point k-mesh for the density of states): 25 s on 4 vCPUs (AMD EPYC).", "r²SCAN+SOC single point with density of states (8 atoms, 128 k-points, 1,024-point k-mesh for the density of states): 35 s on 16 vCPUs (AMD EPYC).", "Together these used 27 vCPU-minutes."]}}